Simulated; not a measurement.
{"property": "XPS core-level shifts at a defect", "host": "zinc-blende BAs", "formula": "BAs", "space_group": "F-43m", "defect": "C on a site of As", "symbol": "C_As(-1)", "charge": -1, "series": ["Core-level shifts of the host's atoms around a guest on a site of As in zinc-blende BAs"], "method": "Every value is calculated by DFT, and not measured, in the plane-wave PAW program VASP 6.6.1. The cell has 216 sites, on a lattice from r²SCAN in our DFT code, with one mean-value k-point, a cutoff of 410 eV and the PAW files As_GW, B_GW and C. The start is the lowest state of this charge in an earlier search of many sites, shapes and spins, in r²SCAN and HSE06. Its relaxation is in the meta-GGA r²SCAN, as a closed shell. That state's bonds, charges and core levels are used to choose at most three atoms, within 5.5 Å of the defect. On that structure, r²SCAN, the screened hybrid HSE06 and the GGA PBEsol give each one's binding energy as the difference of two total energies (ΔSCF), without and with a whole core hole. Its electron leaves the cell, the valence electrons relax, and the atoms and the other core electrons are held. The hole has no spin, and there is no spin–orbit coupling. Such an energy holds a constant of the PAW file, so only its shift is given, from a reference in the same supercell. Our own code aligns each cell with the perfect one by its far atoms' core levels, and takes out the potential of a charged defect's images, as Kumagai and Oba's point charges (Phys. Rev. B 89, 195205) in the crystal's calculated static permittivity. The warm-ups start from neutral atoms' density, which in a charged cell draws a harmless warning from VASP's mixer (BRMIX).", "definitions": "A positive shift is to a higher binding energy. It's that between two peaks of one sample, with one Fermi level, in the limit of few defects. A defect that moves the Fermi level also moves all the peaks together, which isn't counted. A charged defect's own potential is counted, with no screening by free carriers or by a nearby defect of the other sign. The initial-state part is from the Kohn–Sham core level in the ground state, and the screening part is the rest, which is negative where the electrons screen the hole better than at the reference. The final state is the one that an SCF with a closed shell reached, and there are no satellites, widths or intensities. Few atoms lie beside a dilute defect, so a shift doesn't show that its peak could be seen. A small v is a vacancy.", "lab_check": "This method missed its lab check, whose mark was a mean miss of 25%. On 36 shifts of a host's atom with one or two known bonds changed, r²SCAN's mean miss was 0.63 eV, or 56% of the measured shifts' mean size (59% in HSE06 and 52% in PBEsol). Of the 34 that were measured at 0.3 eV or more, it gave 33 the right sign and 1 almost no shift, but it gave the smaller shift of Si–H in silicon the wrong sign. All are lines of O, C, Si, Ge or As, so no metal's line was checked, and none was measured at a lone defect in a bulk crystal. They are of the same bond at a surface, at an interface or in a film, where its strain, screening and charge differ. Our shift was too large in 13 of the 14 where our defect was charged (mostly O–H), and too small in 15 of the 22 where it was neutral. On 6 shifts between two forms of a guest, mostly in heavily doped or implanted samples, r²SCAN's mean miss was 2.55 eV (89%), with every sign right. Most of that miss is from two shifts in SiO₂ between forms of opposite charge, which it made about 2.5 times too large.", "known_error": "In our tests in r²SCAN, a cell about twice as large moved 35 shifts at 16 charged defects by a mean 0.02 eV (1.5% of their mean size) and at most 0.08, and 12 shifts at 6 neutral ones by a mean 0.04 eV (6%) and at most 0.15, at a deep defect in silicon. A cutoff of 600 eV with harder PAW files for the light elements moved 20 shifts by a mean 0.01 eV (0.7%). Like atoms' core levels in the perfect cells differ by up to 0.04 eV, and mostly by under 0.01, so a shift of under 0.1 eV means little. Searching 61 defects again, with three times the random moves, found a lower state at 7 of their 183 stable charges (4%).", "notes": ["C's own line isn't given, as this defect is the reference for C's other forms in this crystal.", "With one k-point, atoms that should be alike beside a deep defect in silicon can differ in their places and shifts, and the most shifted of them is the one given. This host has shown the same error.", "In our test on one pair of gas molecules, the frozen core of this PAW file for B made the B 1s shift 7% larger than all-electron ΔSCF's in PySCF.", "This PAW file for As freezes the shallow 3d shell that holds the hole, which can put its shifts off, above all beside O or F. "], "lines": [{"line": "B 1s", "atom": "B5", "which": "the B whose bonds the defect changes most, or one of several such, which is on or near a site of its own, 1.7 Å from the nearest part of the defect", "neighbours_in_r²SCAN": "1 C at 1.73 Å and 3 As at 2.14 Å", "against": "the line of B in the perfect crystal", "shift_eV": {"r²SCAN": -0.13, "HSE06": -0.11, "PBEsol": -0.14}, "agreement_between_methods": "The three methods agree on the sign. They span 0.03 eV, or 24% of their mean size.", "parts_in_r²SCAN_eV": {"initial_state": -0.18, "screening": 0.05}, "alignment_and_images_included_in_r²SCAN_eV": -0.34, "reference_sites_in_r²SCAN": [{"neighbours": "4 As at 2.07 Å"}]}, {"line": "As 3d", "atom": "As17", "which": "of the As at and around the defect, the one with the largest initial-state shift, which is on or near a site of its own, 3.3 Å from the nearest part of the defect", "neighbours_in_r²SCAN": "4 B at 2.06 to 2.14 Å", "against": "the line of As in the perfect crystal", "shift_eV": {"r²SCAN": -0.49, "HSE06": -0.5, "PBEsol": -0.47}, "agreement_between_methods": "The three methods agree on the sign. They span 0.03 eV, or 6% of their mean size.", "parts_in_r²SCAN_eV": {"initial_state": -0.47, "screening": -0.02}, "alignment_and_images_included_in_r²SCAN_eV": -0.33, "reference_sites_in_r²SCAN": [{"neighbours": "4 B at 2.07 Å"}]}, {"line": "B 1s", "atom": "B18", "which": "of the B at and around the defect, the one with the largest initial-state shift, which is on or near a site of its own, 4.0 Å from the nearest part of the defect", "neighbours_in_r²SCAN": "4 As at 2.06 to 2.07 Å", "against": "the line of B in the perfect crystal", "shift_eV": {"r²SCAN": -0.44, "HSE06": -0.45, "PBEsol": -0.43}, "agreement_between_methods": "The three methods agree on the sign. They span 0.02 eV, or 5% of their mean size.", "parts_in_r²SCAN_eV": {"initial_state": -0.44, "screening": 0.0}, "alignment_and_images_included_in_r²SCAN_eV": -0.32, "reference_sites_in_r²SCAN": [{"neighbours": "4 As at 2.07 Å"}]}], "structure_in_r²SCAN": {"shape": "One C lies on a 4-fold site of As, with 4 B at 1.72 to 1.73 Å.", "largest_force_eV_per_Å": 0.01, "triplet_above_the_closed_shell_at_this_structure_and_k_point_eV": 1.84, "nearest_and_most_shifted_atoms": {"columns": "atom, x, y and z (Å from the defect's middle), and initial-state shift (eV; As 3d and B 1s) from its own site in the perfect crystal, or for one of the defect's own atoms from its reference", "rows": ["C1 0.000 0.000 0.000 –", "B2 -0.992 0.997 0.992 -0.18", "B3 -0.992 -0.992 -0.997 -0.18", "B4 0.997 -0.993 0.993 -0.18", "B5 0.996 0.996 -0.996 -0.18", "As6 -2.333 -2.333 0.005 -0.47", "As7 -2.333 -0.005 2.333 -0.47", "As8 -0.005 -2.334 2.334 -0.47", "As9 0.009 -2.333 -2.336 -0.47", "As10 -2.333 2.336 -0.009 -0.47", "As11 0.009 2.336 2.333 -0.47", "As12 -2.333 0.009 -2.336 -0.47", "As13 2.336 0.009 2.333 -0.47", "As14 2.336 -2.333 -0.009 -0.47", "As15 2.336 2.336 0.006 -0.47", "As16 -0.006 2.336 -2.336 -0.47", "As17 2.336 -0.006 -2.336 -0.47", "B18 -3.577 -1.198 1.198 -0.44"]}, "primitive_cell_Å": ["2.3922 -2.3922 0.0000", "-2.3922 0.0000 -2.3922", "2.3922 2.3922 0.0000"], "supercell_matrix": [[-3, 0, 3], [-3, 0, -3], [-3, -6, -3]], "nearest_image_Å": 14.4}, "run_times": ["r²SCAN relaxation in VASP, with core levels and a triplet's single point (216 atoms): 720 s on 16 vCPUs (AMD EPYC).", "r²SCAN relaxation of the perfect cell in VASP, with core levels (216 atoms): 276 s on 16 vCPUs (AMD EPYC).", "r²SCAN single point in VASP, and its Bader charges in critic2 (216 atoms): 267 s on 16 vCPUs (AMD EPYC).", "r²SCAN single points without a core hole and with each, in VASP, from a semilocal warm-up, 3 runs (216 atoms): 414 to 854 s each on 16 vCPUs (AMD EPYC, Intel Xeon).", "HSE06 single point without a core hole, in VASP, from a semilocal warm-up, 2 runs (216 atoms): 649 to 738 s each on 16 vCPUs (AMD EPYC, Intel Xeon).", "HSE06 single point with a core hole, in VASP, from a semilocal warm-up, 5 runs (216 atoms): 695 to 1,104 s each on 16 vCPUs (AMD EPYC, Intel Xeon).", "PBEsol single points without a core hole and with each, in VASP, from a semilocal warm-up, 3 runs (216 atoms): 156 to 427 s each on 16 vCPUs (AMD EPYC, Intel Xeon).", "PBEsol single point without a core hole, in VASP, from a semilocal warm-up (216 atoms): 110 s on 16 vCPUs (AMD EPYC)."]}